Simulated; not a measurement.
{"formula": "FrK2Ag3Bi2", "space_group": "R-3m", "property": "effective masses", "method": {"name": "r²SCAN+rVV10 without spin–orbit coupling or phonons, as the bare bands' conductivity masses, averaged over each edge's carriers at 300 K", "program": "The DFT code and BoltzTraP2 26.3.1", "known_error": "Without spin–orbit coupling, masses in compounds of Tl, Pb, Bi, Po or At can be far off, and in our tests on two lead chalcogenides were about four times the measured ones or more."}, "notes": ["A carrier's mass is the harmonic mean over directions.", "The distance to the next band is the least at one k-point, among the states within 0.1 eV of the edge.", "Spin–orbit coupling on its heavy atoms can change the masses markedly.", "Coordinates of k are in the reciprocal axes of the conventional cell.", "The remaining notes are on the crystal's structure and ground state.", "Nearly all the compounds of Fr from which the hull is built are copies of like elements' compounds, so a missing competing phase is likelier than usual.", "The gap in r²SCAN+rVV10 is typically 20 to 30% too narrow, by our tests.", "With spin–orbit coupling a gap in r²SCAN+rVV10 is usually too narrow, so it needn't be nearer the real one than the gap without."], "structure": {"cell": {"a": 6.287, "c": 23.369}, "sites": [["Fr", "3a", 0, 0, 0], ["K", "6c", 0, 0, 0.4167], ["Ag", "9d", 0.5, 0, 0.5], ["Bi", "6c", 0, 0, 0.2572]], "relaxed_in": "r²SCAN+rVV10", "starting_structure": "a guess, made by putting other elements into another crystal's structure, with its cell estimated from like compounds, by learned potentials and a fit to DFT's volumes"}, "values": {"electron_mass_mₑ": 0.24, "electron_masses_by_direction_mₑ": {"in the ab plane": 0.19, "along c": 0.55}, "electron_density_of_states_mass_mₑ": 0.26, "effective_density_of_conduction_states_at_300_K_per_cm3": 3.3e+18, "conduction_bottom_at": "zone-boundary point k = (0, 0, 1.5)", "distance_to_the_next_conduction_band_eV": 0.87, "hole_mass_mₑ": 0.55, "hole_masses_by_direction_mₑ": {"in the ab plane": 0.77, "along c": 0.35}, "hole_density_of_states_mass_mₑ": 3.7, "effective_density_of_valence_states_at_300_K_per_cm3": 1.8e+20, "valence_top_at": "near k = (0.14, 0.43, 1)", "distance_to_the_next_valence_band_eV": 0.0}, "ground_state": {"method": "r²SCAN+rVV10", "program": "dft", "energy_above_hull_meV_per_atom": 0, "magnetic_order": "none"}, "run_times": {"this_property": ["r²SCAN+rVV10 single point with band energies, 2 runs (8 atoms, 49 k-points): 20 s (bands at 1 k-point) and 21 s (bands at 28 k-points) on 4 vCPUs.", "r²SCAN+rVV10 single point with band energies, 5 runs (8 atoms, 49 k-points): from 19 s (bands at 263 k-points) to 30 s (bands at 320 k-points) on 16 vCPUs (AMD EPYC), summing to 1.9 min.", "BoltzTraP2, band interpolation and Boltzmann transport (8 atoms, 4 bands, 691 irreducible k-points): 14 s on 4 vCPUs (AMD EPYC).", "Together these used 34 vCPU-minutes."]}}